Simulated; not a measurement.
{"formula": "BaSr4Te5", "space_group": "I4/mmm", "property": "spin–orbit splittings at the band edges", "method": {"name": "r²SCAN with spin–orbit coupling", "program": "dft", "known_error": "In our tests on 11 semiconductors with no atom heavier than tellurium, r²SCAN's split-off energies were typically 5% under the measured ones (in Carrier and Wei, arXiv:cond-mat/0403409), while its gaps are usually too narrow, and its spin splittings have had only one test against measurement (Sakano et al., arXiv:1205.3005)."}, "notes": ["The bands, and so the gap, were made self-consistent with spin–orbit coupling, with no atom moved.", "The crystal has an inversion, which with time reversal keeps every level twofold, so no band's spins are split.", "Coordinates of k are in the reciprocal axes of the conventional cell.", "The remaining notes are on the crystal's structure and ground state.", "The gap in r²SCAN+rVV10 is typically 20 to 30% too narrow, by our tests.", "With spin–orbit coupling a gap in r²SCAN+rVV10 is usually too narrow, so it needn't be nearer the real one than the gap without."], "caution": "Some of these results are doubtful; see the notes after them.", "values": {"r²SCAN_gap_without_the_coupling_eV": 2.01, "r²SCAN_gap_with_the_coupling_eV": 1.74, "valence_top_at": "Γ", "conduction_bottom_at": "zone-boundary point k = (0, 0, 1)", "valence_spin_splitting_meV": 0, "valence_spin_splitting_coefficient_α_eV_Å": 0, "conduction_spin_splitting_meV": 0, "conduction_spin_splitting_coefficient_α_eV_Å": 0}, "structure": {"cell": {"a": 4.773, "c": 33.679}, "sites": [["Ba", "2a", 0, 0, 0], ["Sr", "4e", 0, 0, 0.201], ["Sr", "4e", 0, 0, 0.3986], ["Te", "2b", 0, 0, 0.5], ["Te", "4e", 0, 0, 0.1026], ["Te", "4e", 0, 0, 0.2997]], "relaxed_in": "r²SCAN+rVV10", "starting_structure": "a calculated one from the Alexandria database"}, "ground_state": {"method": "r²SCAN+rVV10", "program": "dft", "energy_above_hull_meV_per_atom": 13, "magnetic_order": "none"}, "notes_on_the_results": {"notes": ["Without the coupling, the valence edge at Γ has three levels within 6.7 meV. With it, the second pair of levels there lies 7.7 meV lower than the first, and the third 288 meV lower. The closest fit to one threefold level has a split-off energy of 284 meV. That doesn't count as a value, since without the coupling another level lies only 275 meV beyond them, and may be among those pairs.", "Without the coupling, the conduction edge isn't a threefold level that lies clear of the other bands, so it gets no split-off energy."]}, "run_times": {"this_property": ["r²SCAN single point, 2 runs (10 atoms): 7 s (25 k-points) and 12 s (128 k-points) on 4 vCPUs (AMD EPYC).", "r²SCAN single point with band energies, 2 runs (10 atoms, 25 k-points): 10 s (bands at 6 k-points) and 15 s (bands at 31 k-points) on 4 vCPUs (AMD EPYC).", "r²SCAN+SOC single point with band energies (10 atoms, 25 k-points, with a search for the band edges over many further k-points): 13 s on 16 vCPUs (AMD EPYC).", "Together these used 6.4 vCPU-minutes."]}}